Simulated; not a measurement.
{"formula": "NbCoIrAl", "space_group": "F-43m", "property": "magnetic ground state among collinear orders", "method": {"name": "r²SCAN", "program": "dft", "known_error": "On metals of V to Ni other than oxides and halides in our tests, it told rightly whether a magnet has a net moment or is an antiferromagnet in 82 of 96, made strong magnets' net moments 14% too large on average, and gave moments to 13 of 22 that have no magnetic order. Its competing phases and elements may have used any of our builds. Put on one zero, their energies agreed within 0.13 meV per atom in nine of ten, but about one magnetic run in fifty ended in another state."}, "notes": ["The moments are spins alone, and a site's is that within a sphere whose radius is about 0.4 of its atom's shortest bond.", "The values with spin–orbit coupling rest on a further run, with no atom moved and the spins started along c. All the others leave it out.", "The polarisation is averaged over about 0.1 eV.", "Moments that are too large can reverse the polarisation's sign, as they do in iron.", "In our tests r²SCAN made most magnetic metals' net moments too large, a few by over half. A weak moment can be several times too large, and even a large one may not be real."], "caution": "Some of these results are doubtful; see the notes after them.", "values": {"magnetic_order": "ferromagnetic", "kind_of_order_is_decided_in_this_method": true, "net_moment_μB_per_formula_unit": 2.0, "magnetisation_T": 0.4, "site_moments_μB": {"Nb": 0.13, "Co": 1.73, "Ir": 0.2}, "spin_polarisation_at_fermi_level_percent": 90, "with_spin_orbit": {"sizes_of_spin_moments_μB": {"Co": 1.73, "Ir": 0.19}, "net_spin_moment_μB_per_formula_unit": 1.99}, "without_it_on_the_same_k_points": {"sizes_of_spin_moments_μB": {"Co": 1.73, "Ir": 0.2}, "net_spin_moment_μB_per_formula_unit": 2.0}, "list_of_orders": [{"order": "parallel spins", "energy_meV_per_magnetic_atom": 0}, {"order": "spins opposed in 1/4 of the Co–Co pairs at 4.33 Å and half at 6.13 Å", "energy_meV_per_magnetic_atom": 21}, {"order": "spins opposed in half of the Co–Co pairs at 4.33 Å and all at 6.13 Å", "energy_meV_per_magnetic_atom": 34}, {"order": "spins opposed in 2/3 of the Co–Co pairs at 4.33 Å and 1/3 at 6.13 Å", "energy_meV_per_magnetic_atom": 40}]}, "structure": {"cell": {"a": 6.128}, "sites": [["Nb", "4a", 0, 0, 0], ["Co", "4c", 0.25, 0.25, 0.25], ["Ir", "4d", 0.75, 0.75, 0.75], ["Al", "4b", 0.5, 0.5, 0.5]], "relaxed_in": "r²SCAN", "starting_structure": "a calculated one from the Open Quantum Materials Database"}, "ground_state": {"method": "r²SCAN", "program": "dft", "energy_above_hull_meV_per_atom": 0}, "notes_on_the_results": {"notes": ["By their coarse meshes of k-points, the list's energies can be several meV off.", "This is the lowest state found from six collinear starts. The list's distances and energies, per Co, are from rougher runs with fewer k-points, on the structure relaxed from parallel spins. With the two compared states relaxed and with the full k-points, the best other state of short period (spins opposed in half of the pairs at 4.33 Å and all at 6.13 Å) lies 33 meV per Co higher. An order that turns over less often, as with two layers up and two down, or unevenly, as with one spin in four, lies closer to parallel spins, at +21 meV per Co with the full k-points, but isn't counted as the best other state. The list leaves out further states, from +43 up.", "The minority spin has a gap of 0.62 eV, with the Fermi level within 0.05 eV of its upper edge."]}}